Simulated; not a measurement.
{"formula": "RhPd2Pt2", "space_group": "C2/m", "property": "magnetic moments under pressure", "method": {"name": "r²SCAN, from cells of slightly less and more volume with the shape and atoms relaxed, at 0 K", "program": "dft", "known_error": "In our tests of r²SCAN on three strongly magnetic metals, the net moment's fall with pressure was within 12% of the measured one in two of them, but three times too small in YFe₂, and in 29 crystals whose d ln m/d ln V was 1 or more, another meta-GGA found no magnetic order in half, and typically differed by a factor of two in the rest."}, "notes": ["The values leave out spin–orbit coupling.", "The remaining notes are on the crystal's structure and ground state.", "The magnetic orders were compared without spin–orbit coupling, which is strong on Rh, and can change which is lowest.", "r²SCAN can give a metal moments that are too large, or that the real one lacks, and can choose the wrong order."], "structure": {"cell": {"a": 8.748, "b": 3.9, "c": 6.182, "beta": 135.04}, "sites": [["Rh", "2a", 0, 0, 0], ["Pd", "4i", 0.3988, 0, 0.5989], ["Pt", "4i", 0.2021, 0, 0.8038]], "relaxed_in": "r²SCAN", "starting_structure": "a calculated one from the Alexandria database"}, "values": {"log_moment_slope_with_log_volume": 4.43, "hydrostatic_bulk_modulus_GPa": 218}, "ground_state": {"method": "r²SCAN", "program": "dft", "energy_above_hull_meV_per_atom": 28, "magnetic_order": "ferromagnetic"}, "notes_on_the_results": {"notes": ["With 2% less and more volume (steps of 0.02 in ln V), and the shape and atoms relaxed, in the same magnetic order, the pressure changes by +4.58 and −4.12 GPa, which is a bulk modulus of 218 GPa. Each 1% of volume changes a by 0.35%, b by 0.32% and c by 0.34%, and the angles too.", "The integral of the spin density's size, which is 0.59 μB per atom, changes by −9.44% when squeezed and by +8.27% when stretched, so d ln m/d ln V is 4.43. The net moment changes by −0.254 and +0.220 μB per formula unit."]}, "run_times": {"this_property": ["r²SCAN relaxation in a fixed cell, 9 runs (5 atoms, 1,215 k-points, spin-polarised): from 10 s to 49 s (both of those: 1 step) on 16 vCPUs, summing to 4.1 min."]}}